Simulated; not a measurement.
{"formula": "RbAgNpSe3", "space_group": "Cmcm", "property": "orbital make-up of the electronic states", "method": {"name": "r²SCAN+rVV10, with Löwdin's projections of the states", "program": "our DFT code", "known_error": "In our tests on 61 crystals, our DFT code and VASP agreed within 0.05 eV on a centre and 1 point on a share nine times in ten, but another choice of orbitals often changes a share by 10 to 60% of itself, and typically moves a centre by 0.1 eV, or by 0.3 for an early metal's d and 0.7 for a metal's p."}, "notes": ["Our DFT code projects the states on free atoms' orbitals, made orthogonal by Löwdin's method, and our own script averages over energy, so counts and shares are approximate.", "A shell's centre is the mean energy of the middle 80% of its filled states, over all its element's atoms, and its marks are the means around their 10% and 90% points. Its count includes its share of the bonds, so a formally empty shell has one too.", "Energies are from the valence-band top, and states are counted down to −12 eV, or −17 for Rb 4p, Np 6d and Se 4p. A shell may have gaps between its marks, so its centre is a mean and needn't be a level. Weight in a distant band can pull a mark far out, and the centre too.", "In reality the 5f states of Np are much changed by spin–orbit coupling and by correlation, which are left out, so their figures are only a rough guide.", "The shares of the highest filled and the lowest empty state are means over any states that are degenerate with them. Those within 0.3 eV can differ, since a flatter band nearby can outweigh that state.", "The rest of the states lies in shells that aren't named, such as most elements' outer s, or in no orbital, as between the atoms. Most metals' empty p shells aren't projected on, so their neighbours' counts and shares take in part of that weight.", "The d shell of Np is wide enough to take in part of the neighbours' states, so its weight in the filled states can be too high.", "These states are calculated without spin–orbit coupling, which would split Rb 4p and Se 4p.", "The remaining notes are on the crystal's structure and ground state.", "A partly filled 5f shell has several states in r²SCAN, and a calculation can end in one that is up to 0.1 eV per atom above the lowest, with another gap and another ranking of the magnetic orders.", "The ground state's moments on neptunium are the spins alone, without the orbital moments that spin–orbit coupling brings. The real moments on neptunium, and their order, may be quite different, or they may vanish.", "r²SCAN puts the filled 5f levels of neptunium too high and the empty ones too low, so the real gap may be much wider than r²SCAN's.", "r²SCAN+rVV10 can choose the wrong magnetic order, or give one to a crystal that really has none."], "caution": "The crystal's structure or ground state is in some doubt; see the notes after the results.", "values": {"filled_shells": {"Rb 4p": {"electrons_per_atom": 6.0, "centre_eV": -10.59, "lower_mark_eV": -10.7, "upper_mark_eV": -10.5}, "Ag 4d": {"electrons_per_atom": 9.7, "centre_eV": -3.83, "lower_mark_eV": -4.5, "upper_mark_eV": -1.6}, "Np 6d": {"electrons_per_atom": 2.3, "centre_eV": null, "lower_mark_eV": null, "upper_mark_eV": -1.2}, "Np 5f": {"electrons_per_atom": 4.0, "centre_eV": -0.81, "lower_mark_eV": -1.7, "upper_mark_eV": -0.3}, "Se 4p": {"electrons_per_atom": 4.6, "centre_eV": -2.01, "lower_mark_eV": -4.1, "upper_mark_eV": -0.5}}, "shares_within_0.3_eV_of_the_valence_band_top_percent": {"Se 4p": 45, "Np 5f": 43, "Ag 4d": 8, "Np 6d": 2, "the rest": 3}, "shares_within_0.3_eV_of_the_conduction_band_bottom_percent": {"Np 5f": 84, "Se 4p": 10, "Np 6d": 3, "Ag 4d": 1, "the rest": 2}, "shares_of_the_highest_filled_state_percent": {"Np 5f": 51, "Se 4p": 42, "Ag 4d": 5, "the rest": 3}, "shares_of_the_lowest_empty_state_percent": {"Np 5f": 83, "Se 4p": 11, "Ag 4d": 3, "Np 6d": 1, "the rest": 2}}, "structure": {"cell": {"a": 4.228, "b": 14.816, "c": 10.81}, "sites": [["Rb", "4c", 0, 0.2538, 0.25], ["Ag", "4c", 0, 0.5421, 0.25], ["Np", "4a", 0, 0, 0], ["Se", "4c", 0, 0.9354, 0.25], ["Se", "8f", 0, 0.3731, 0.5411]], "relaxed_in": "r²SCAN+rVV10", "starting_structure": "a calculated one from the Open Quantum Materials Database"}, "ground_state": {"method": "r²SCAN+rVV10", "program": "our DFT code", "energy_above_hull_meV_per_atom": 0, "magnetic_order": "antiferromagnetic", "kind_of_order_is_decided_in_this_method": false}, "notes_on_the_results": {"notes": ["Part of Np 6d lies far down, among the s bands, which pull its lower mark down to −12.2 eV, and can pull its centre too, which comes out at −3.64 eV, so neither is given as a value.", "The highest energy at which Rb 4p holds most of the states is −10.42 eV, and the next band begins 5.65 eV above that.", "The remaining notes are on the crystal's structure and ground state.", "The magnetic order is undecided, since the lowest states are too close to rank with confidence."]}, "run_times": {"this_property": ["Our DFT code, r²SCAN+rVV10 single point with density of states (24 atoms, 63 k-points, 260-point k-mesh for the density of states, spin-polarised): 20 min on 16 vCPUs (Intel Xeon)."]}}